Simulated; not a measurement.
{"material": "GaN with Sr on 25% of the cation sites and Ge on 25% of the cation sites, stress-free", "series": ["GaN with 12 X on cation sites and 12 Ge on cation sites, in a cell of 48 formula units, stress-free: the element X changes", "GaN with 12 Sr on cation sites and 12 X on cation sites, in a cell of 48 formula units, stress-free: the element X changes", "GaN with n Sr on cation sites and n Ge on cation sites, in a cell of 48 formula units, stress-free: the number n changes"], "method": "Plane-wave PAW DFT in our DFT code, with static nuclei, in a neutral periodic cell of 48 formula units, Ga24Sr12Ge12N48. Structures were searched with the learned potential PET-MAD, which also proposed the steps, and relaxed on r²SCAN+rVV10's forces at the k-point (¼, ¼, ¼). Values in r²SCAN, PBEsol and LDA are each relaxed again in that functional, on its own lattice, and HSE06's are single points on the r²SCAN+rVV10 structures. Energies, gaps and charges are taken on four k-points that include Γ, after a search for lower electronic states, which also tries spin in the main method, and in the others if the gap is narrow. A gap is between the last filled and the first empty level there, a defect's included. The smooth cutoff is centred at 570 eV, or 510 eV in HSE06. The cell's size and c/a are free, and it keeps its hexagonal shape. The cations are in one fixed quasi-random arrangement. Coordinations are Hoppe's effective ones, with their weighted bond lengths. The dopants' and vacancies' sites aren't searched again in the reversed state, so it can differ in energy.", "known_errors": ["The checks against measurements give mean differences, for r²SCAN+rVV10 unless another method is named. Our marks were set beforehand. A value's is in brackets, and changes between compositions or stresses have to be within 50% of their size, with 80% going the right way.", "The polarisation, against the remanent one of AlScN, AlBN, AlYN, AlGdN, GaScN and ZnMgO films: 7% off on 15 values (mark 10%); the changes are 37% off; 6 of 6 go the right way. This met our marks.", "The steepest slope of a uniform reversal's energy against its polarisation, in stress-free cells, against alloy films' coercive fields: 4.0 times as large on 9 values (mark 50%). This missed our marks. In clamped AlScN it's 6 times. Films switch by nuclei and moving walls.", "That slope's relative changes, against those of coercive fields: the changes are 39% off; 12 of 14 go the right way. This met our marks.", "Barriers have no measured values. Other dopants weren't checked, nor the effects of vacancies.", "VASP's r²SCAN+rVV10 differs by 1% on 6 barriers (of 228 meV per formula unit on average).", "In undoped crystals, on 24 barriers (of 409 meV per formula unit on average), the differences from the RPA are 3% for r²SCAN+rVV10, 4% for r²SCAN, 8% for PBEsol, 4% for LDA and 2% for HSE06.", "The free path is searched twice, the second time harder, and the lower sound one is kept. ", "Our DFT code warns that the Berry phases' mesh is coarse, but 2×2×4 k-points changed 7 polarisations by 0.2% at most.", "Another quasi-random arrangement of the dopants changed 12 uniform barriers by 4% on average, and 19 meV per formula unit at most."], "starting_state": {"r²SCAN+rVV10": {"a_A": 3.386, "c_A": 5.351, "c_over_a": 1.58, "mean_u": 0.3833, "least_and_most_buckling_of_a_column_A": [0.07, 0.89], "volume_per_cation_site_A3": 26.57, "by_element": {"Ga": {"coordination": 3.7, "bond_A": 1.958, "bader_charge_e": 1.62}, "Sr": {"coordination": 4.2, "bond_A": 2.449, "bader_charge_e": 1.46}, "Ge": {"coordination": 3.7, "bond_A": 1.881, "bader_charge_e": 1.99}, "N": {"coordination": 3.0, "bond_A": 1.935, "bader_charge_e": -1.67}}}, "gap_eV": {"r²SCAN+rVV10": 0.52, "HSE06": 1.33}}, "uniform_reversal": {"by the layered hexagonal structure": {"motion": "Each buckled layer flattens, and buckles the other way.", "no_band_to_a_reversed_state": "In r²SCAN+rVV10 the reversed state had 1 of its 24 columns turn back. It ended with a mean buckling of 0.58 Å the reversed way, 2 columns flat, and its atoms 0.34 Å rms sideways from their sites."}}, "run_times": ["one route's r²SCAN+rVV10 relaxations and elastic bands in our DFT code, with starts and steps from PET-MAD (96 atoms): 578 s on 8 vCPUs (AMD EPYC 9755).", "r²SCAN+rVV10 single points in our DFT code, with a search for lower electronic states and Bader charges (96 atoms): 671 s on 8 vCPUs (AMD EPYC 9755).", "the phases, bands and saddle relaxed again in r²SCAN, in our DFT code, with steps from PET-MAD (96 atoms): 147 s on 8 vCPUs (AMD EPYC 9755).", "r²SCAN single points in our DFT code, with a search for lower electronic states (96 atoms): 388 s on 8 vCPUs (AMD EPYC 9755).", "the phases, bands and saddle relaxed again in PBEsol, in our DFT code, with steps from PET-MAD (96 atoms): 74 s on 8 vCPUs (AMD EPYC 9755).", "PBEsol single points in our DFT code, with a search for lower electronic states (96 atoms): 333 s on 8 vCPUs (AMD EPYC 9755).", "the phases, bands and saddle relaxed again in LDA, in our DFT code, with steps from PET-MAD (96 atoms): 86 s on 8 vCPUs (AMD EPYC 9755).", "LDA single points in our DFT code, with a search for lower electronic states (96 atoms): 347 s on 8 vCPUs (AMD EPYC 9755).", "HSE06 single points in our DFT code, with a search for lower electronic states (96 atoms): 59 s on one H100."]}